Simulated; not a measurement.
{"formula": "Nb3Al2N", "space_group": "P4_132", "property": "electric field gradients and quadrupole couplings", "method": {"name": "r²SCAN", "program": "dft", "known_error": "In our tests on 74 crystals, 83 quadrupole couplings of various elements lay typically 10% from the measured ones, and within 25% four times in five, though small ones can be far off."}, "notes": ["The gradients are for atoms at rest. Vzz is the tensor's principal value of largest size. A coupling is the size of eQVzz/h, for the isotope's tabulated quadrupole moment Q (Stone, IAEA, INDC(NDS)-0833, 2021)."], "caution": "Some of these results are doubtful; see the notes after them.", "values": {"sites": {"Nb": {"Vzz_1e21_V_per_m2": 9.56, "asymmetry": 0.32, "isotope": "93Nb", "quadrupole_coupling_size_MHz": 74.0, "highest_NQR_line_MHz": 12.2}, "Al": {"Vzz_1e21_V_per_m2": -1.07, "asymmetry": 0.0, "Vzz_axis": "along ⟨111⟩", "isotope": "27Al", "quadrupole_coupling_size_MHz": 3.8, "highest_NQR_line_MHz": 1.14}, "N": {"Vzz_1e21_V_per_m2": -0.93, "asymmetry": 0.0, "isotope": "14N", "quadrupole_coupling_size_MHz": 0.461, "highest_NQR_line_MHz": 0.346}}}, "structure": {"cell": {"a": 7.036}, "sites": [["Nb", "12d", 0.125, 0.2051, 0.4551], ["Al", "8c", 0.0716, 0.0716, 0.0716], ["N", "4a", 0.375, 0.375, 0.375]], "relaxed_in": "r²SCAN", "starting_structure": "a calculated one from the Materials Project"}, "ground_state": {"method": "r²SCAN", "program": "dft", "energy_above_hull_meV_per_atom": 0, "magnetic_order": "none"}, "notes_on_the_results": {"notes": ["Among the atoms of Al, Vzz lies along 4 different directions.", "By Löwdin's projections, Al's p orbital along the axis of Vzz holds 0.86 electrons, and the two across it 0.77 each on average. These counts move charge from anions to cations, so they compare only between sites with like neighbours, and to about 0.03 electron. In our tests an imbalance of under 0.2 electron followed the gradient poorly.", "At Nb and N, a coarser mesh of k-points may change the gradient by up to a quarter, or by 0.04 × 10²¹ V/m² where it is small."]}, "run_times": {"this_property": ["r²SCAN single point with electric field gradients (24 atoms, 9×9×9 k-mesh): 14 s on 16 vCPUs (AMD EPYC).", "r²SCAN single point with electric field gradients (24 atoms, 256 k-points): 20 s on 4 vCPUs (AMD EPYC).", "r²SCAN single point (24 atoms, 256 k-points): 31 s on 4 vCPUs (AMD EPYC).", "Together these used 7.1 vCPU-minutes."]}}